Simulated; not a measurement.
{"subject": "A step of wet etching: the Si–N bond of SiH(NH₂)₂–NHSiH₃, attacked in water by HF with H₃O⁺, with 3 further water molecules", "context": "The cluster is a free molecule that stands for one site of hydrogen-rich nitride or polysilazane, with no lattice to hold it. The etchant is met in acidified HF. Clusters and etchants are crossed systematically, so this needn't be a workable etch, and one step's rate isn't a film's etch rate.", "cluster_smiles": "N[SiH:1](N)[NH:2][SiH3]", "etchant_smiles": "[FH:3].[OH3+]", "numbered_atoms": "1 is the centre, 2 leaves it, and 3 or an atom like it attacks. Protons on N, O, S and halogens are free to move, so the names are of the starting forms.", "total_charge": 1, "method": {"search": "A learned potential (OrbMol-v2), with a correction for the solvent that we fitted to DFT, searched at random for the complexes, intermediates and saddles, with protons passing directly or by way of the other molecules. It kept only paths on which the named etchant breaks the named bond, though a water may bind the centre too, and which leave the cluster's other bonds whole. So an attack by another of the molecules, on another bond or on a capping group may be faster. Most of that search ran on a quicker network that we taught to copy the potential, which then refined the lowest. All structures are closed shells, so no path by way of radicals, or of the solid's own electrons and holes, was searched.", "structures_and_vibrations": "B3LYP-D4 in PySCF, in a C-PCM continuum of water with SMD's radii (but at least 2 Å for metals), then converged the lowest candidates, followed each saddle downhill to both its ends by relaxations in short steps, and gave the vibrations, by differences of its forces. Its basis is def2-SVP on H to F, and def2-TZVP on heavier atoms without the main groups' f functions, with diffuse functions on N, chalcogens and halogens. Every structure, vibration and energy here is from DFT or beyond. ", "energies": "Final energies are single points by PySCF, in the def2-TZVPD basis with density fitting, in SMD's continuum of water at 25 °C, with SMD18's radii for Br and I and at least 2 Å for each metal. Elements past Kr have def2's scalar-relativistic core potentials, and there is no other relativity, no spin–orbit coupling and no counterpoise correction. The second continuum is C-PCM, with 1.2 times the van der Waals radii (1.32 Å for H, and at least 2.4 Å for metals) and no surface tensions. The values in a vacuum are on the same structures. There most ions with two or more negative charges don't bind their last electrons, which only the basis holds in. CCSD(T) is a composite estimate of its basis limit in a vacuum, with ωB97M-V's solvation energy added: Hartree–Fock in quadruple zeta, MP2's correlation extrapolated from triple and quadruple zeta (both by PySCF), and Psi4's DLPNO-CCSD(T) less its local MP2 in triple zeta, with its normal cut-offs, but for a tight one on pairs and looser ones on triples. The bases are jun-cc-pV(n+d)Z for H, B to F and Al to Cl, cc-pwCVnZ for the d block, and aug-cc-pwCVnZ less its highest diffuse shell for the heavier p block, with core potentials from Cu on. The d block's outer cores and the heavier p block's d shells are correlated, and other cores are frozen. On 14 small reactions of ours, the local approximation was 0.014 eV (0.6% of their mean size) from canonical CCSD(T) on average, and at most 0.04 eV (3%), and bound every complex a little too weakly.", "charges_and_bond_orders": "Charges, Wiberg's bond orders (both in intrinsic atomic orbitals) and frontier levels are ωB97M-V's in SMD. Atoms are numbered by their lines in that point's own structure, and angles are in degrees.", "free_energies": "A free energy adds to each method's energy the zero-point and thermal terms of a rigid rotor and harmonic oscillator, with Grimme's free-rotor entropy for soft modes, at 1 mol/L. Each state is the lowest arrangement that was found for it, with no symmetry number or entropy of conformers, so values are for one bond. Changes of conformer and of hydrogen bonds, the moves of protons away from an intermediate's centre or within the reactants' and products' complexes, and a metal's uptake of water are all taken to be fast.", "barriers_and_rates": "The barrier is the largest rise in free energy along the path, from the separate reactants, their complex, or any intermediate that is reached before that rise's top. B3LYP-D4, with estimated thermal terms, judges which minima off the path are so reached. But where such a minimum seemed deep enough to raise the barrier, and its way in lay within about 30 kJ/mol of that top, ωB97M-V at 25 °C settles it for all methods. Every method's barrier is along the path that is lowest by ωB97M-V, which needn't be its own lowest. Rates are Eyring's, with no tunnelling or recrossing. The continuum is that of pure water at 25 °C at every temperature, which is a rough stand-in for a hot or concentrated bath, and its own entropy is counted in the energy. Bringing molecules together costs a gas's entropy here, so a barrier from the separate reactants probably grows too fast with temperature, by roughly 15 kJ/mol in 100 K, and these rates give no reliable activation energy."}, "known_errors": "These calculations missed their check against measurements, in every method. On 31 measured rates of molecules in water, ωB97M-V's barriers are 13 kJ/mol (17%) off on average, which is over a hundredfold in rate. It orders 49 of 53 clearly different pairs of molecules' rates rightly, but its differences are about as far off as the measured ones are large. Against 19 etch rates of Si, Ge and their compounds, each taken as one site's barrier, it's 27 kJ/mol (30%) off, and orders only 16 of 21 clear pairs rightly, so it doesn't predict selectivities. Its 22 activation energies are 30 kJ/mol (51%) too low on average. No molecule tested an oxidation, fluoride's attack on Si, or any bond of Si or Ge but Si–O, and nothing tested HfO₂, ZrO₂, a low-k film or any III–V compound but AlN. For Si–N bonds, ωB97M-V's barriers are 38 kJ/mol (40%) too low on average against six etch rates of silicon nitride, and they wrongly make it faster than silica in dilute HF. In our own tests, three new searches in place of the one, with an earlier and less thorough way of following them up, moved 102 barriers by 4 kJ/mol (6%) on average, 13 of them by over 10, and by at most 26. Converging and vibrating the structures again in a triple-zeta basis on every atom moved 21 smaller cases' barriers by 1.2 kJ/mol (1.4%) on average, and by at most 4. The forces leave out the grid's response. Adding it, on a finer grid, moved 34 structures' free energies by 0.3 kJ/mol on average (0.4% of a typical barrier), and by at most 3.", "separate_reactants": {"about": "The zero of every level is the cluster alone at 1 mol/L, and the etchant together with its waters at 1 mol/L, each in the continuum. That leaves out the coming together of HF and H₃O⁺ from a dilute bath, whose free energy is +21 kJ/mol by ωB97M-V at 1 mol/L, from three waters round each.", "cluster": {"centre": "Si2", "centre's_charge": 1.52, "centre's_neighbours": [{"atoms": "Si2–N4", "group": "NH(Si), which leaves", "length_ang": 1.731, "bond_order": 0.76, "charge": -1.2, "hydrogen_bonds_accepted": 0}, {"atoms": "Si2–N1", "group": "NH₂", "length_ang": 1.716, "bond_order": 0.82, "charge": -1.05, "hydrogen_bonds_accepted": 0, "angle_from_the_leaving_atom": 104}, {"atoms": "Si2–N3", "group": "NH₂", "length_ang": 1.718, "bond_order": 0.83, "charge": -1.05, "hydrogen_bonds_accepted": 0, "angle_from_the_leaving_atom": 120}, {"atoms": "Si2–H8", "group": "H", "length_ang": 1.487, "bond_order": 0.84, "charge": -0.22, "angle_from_the_leaving_atom": 106}], "highest_filled_eV": -9.382, "lowest_empty_eV": 0.957}, "etchant_with_its_waters": {"molecules": "HF + H₃O⁺ + 3 H₂O", "highest_filled_eV": -12.274, "imaginary_modes_counted_as_real_per_cm": ["30i"]}}, "mechanism": "associative: the centre takes a new group, and the bond breaks afterwards", "lowest_path_found": [{"point": "the reactants' complex", "molecules": "Si₂H₁₀N₃⁺ + HF + 4 H₂O", "free_energy_at_25_C_kJ_per_mol": {"ωB97M-V": -26.3, "PBE0-D3(BJ)": -31.5, "r²SCAN-D4": -27.0, "LC-ωPBE-D3(BJ)": -27.4, "ωB97M-V in C-PCM": -36.0}, "energy_without_thermal_terms_by_ωB97M-V_kJ_per_mol": -94.7, "centre": "Si2", "centre's_charge": 1.54, "centre's_neighbours": [{"atoms": "Si2–N4", "group": "NH(Si), which leaves", "length_ang": 1.694, "bond_order": 0.89, "charge": -1.18, "hydrogen_bonds_accepted": 0}, {"atoms": "Si2–N1", "group": "NH₃", "length_ang": 1.836, "bond_order": 0.58, "charge": -0.8, "hydrogen_bonds_accepted": 0, "angle_from_the_leaving_atom": 110}, {"atoms": "Si2–N3", "group": "NH₂", "length_ang": 1.716, "bond_order": 0.83, "charge": -1.01, "hydrogen_bonds_accepted": 1, "angle_from_the_leaving_atom": 111}, {"atoms": "Si2–H13", "group": "H", "length_ang": 1.472, "bond_order": 0.88, "charge": -0.17, "angle_from_the_leaving_atom": 110}], "imaginary_modes_counted_as_real_per_cm": ["31i"]}, {"point": "saddle 1", "what": "Between the two ends of its descents, Si2–F6 forms, H25 moves from O8 to O9, H26 moves from O9 to N1, H28 moves from F6 to O10 and H29 moves from O10 to O8.", "unstable_mode_per_cm": "158i", "that_mode_mostly_changes": ["Si2–F6", "O10–H28", "F6–H28"], "free_energy_at_25_C_kJ_per_mol": {"ωB97M-V": -19.7, "PBE0-D3(BJ)": -16.7, "r²SCAN-D4": -18.1, "LC-ωPBE-D3(BJ)": -19.4, "ωB97M-V in C-PCM": -22.5}, "energy_without_thermal_terms_by_ωB97M-V_kJ_per_mol": -90.0, "centre": "Si2", "centre's_charge": 1.52, "centre's_neighbours": [{"atoms": "Si2–N4", "group": "NH(Si), which leaves", "length_ang": 1.706, "bond_order": 0.83, "charge": -1.18, "hydrogen_bonds_accepted": 0}, {"atoms": "Si2–N1", "group": "NH₂", "length_ang": 1.723, "bond_order": 0.81, "charge": -1.01, "hydrogen_bonds_accepted": 1, "angle_from_the_leaving_atom": 119}, {"atoms": "Si2–N3", "group": "NH₃", "length_ang": 1.881, "bond_order": 0.54, "charge": -0.78, "hydrogen_bonds_accepted": 0, "angle_from_the_leaving_atom": 99}, {"atoms": "Si2–F6", "group": "FH", "length_ang": 2.357, "bond_order": 0.14, "charge": -0.56, "hydrogen_bonds_accepted": 0, "angle_from_the_leaving_atom": 84}, {"atoms": "Si2–H13", "group": "H", "length_ang": 1.467, "bond_order": 0.87, "charge": -0.17, "angle_from_the_leaving_atom": 114}], "other_changing_bonds": [{"atoms": "F6–H28", "length_ang": 1.104, "bond_order": 0.45}, {"atoms": "O10–H28", "length_ang": 1.253, "bond_order": 0.38}]}, {"point": "intermediate 1", "what": "an adduct", "molecules": "Si₂H₁₁N₃F⁺ + 4 H₂O", "free_energy_at_25_C_kJ_per_mol": {"ωB97M-V": -107.4, "PBE0-D3(BJ)": -101.9, "r²SCAN-D4": -100.5, "LC-ωPBE-D3(BJ)": -106.7, "ωB97M-V in C-PCM": -114.5}, "energy_without_thermal_terms_by_ωB97M-V_kJ_per_mol": -186.9, "centre": "Si2", "centre's_charge": 1.57, "centre's_neighbours": [{"atoms": "Si2–N4", "group": "NH(Si), which leaves", "length_ang": 1.718, "bond_order": 0.83, "charge": -1.17, "hydrogen_bonds_accepted": 0}, {"atoms": "Si2–N1", "group": "NH₃", "length_ang": 1.984, "bond_order": 0.45, "charge": -0.78, "hydrogen_bonds_accepted": 0, "angle_from_the_leaving_atom": 90}, {"atoms": "Si2–N3", "group": "NH₃", "length_ang": 1.858, "bond_order": 0.56, "charge": -0.8, "hydrogen_bonds_accepted": 0, "angle_from_the_leaving_atom": 118}, {"atoms": "Si2–F6", "group": "F", "length_ang": 1.711, "bond_order": 0.48, "charge": -0.64, "hydrogen_bonds_accepted": 0, "angle_from_the_leaving_atom": 92}, {"atoms": "Si2–H13", "group": "H", "length_ang": 1.475, "bond_order": 0.85, "charge": -0.2, "angle_from_the_leaving_atom": 128}]}, {"point": "saddle 2", "what": "Between the two ends of its descents, Si2–O8 forms.", "unstable_mode_per_cm": "79i", "that_mode_mostly_changes": ["Si2–O8"], "free_energy_at_25_C_kJ_per_mol": {"ωB97M-V": -91.9, "PBE0-D3(BJ)": -79.3, "r²SCAN-D4": -82.2, "LC-ωPBE-D3(BJ)": -86.8, "ωB97M-V in C-PCM": -101.4}, "energy_without_thermal_terms_by_ωB97M-V_kJ_per_mol": -159.7, "centre": "Si2", "centre's_charge": 1.57, "centre's_neighbours": [{"atoms": "Si2–N4", "group": "NH(Si), which leaves", "length_ang": 1.724, "bond_order": 0.77, "charge": -1.2, "hydrogen_bonds_accepted": 0}, {"atoms": "Si2–N1", "group": "NH₃", "length_ang": 1.949, "bond_order": 0.47, "charge": -0.76, "hydrogen_bonds_accepted": 0, "angle_from_the_leaving_atom": 99}, {"atoms": "Si2–N3", "group": "NH₃", "length_ang": 1.957, "bond_order": 0.47, "charge": -0.76, "hydrogen_bonds_accepted": 0, "angle_from_the_leaving_atom": 99}, {"atoms": "Si2–F6", "group": "F", "length_ang": 1.653, "bond_order": 0.56, "charge": -0.6, "hydrogen_bonds_accepted": 0, "angle_from_the_leaving_atom": 106}, {"atoms": "Si2–O8", "group": "OH₂", "length_ang": 2.986, "bond_order": 0.06, "charge": -0.83, "hydrogen_bonds_accepted": 0, "angle_from_the_leaving_atom": 172}, {"atoms": "Si2–H13", "group": "H", "length_ang": 1.478, "bond_order": 0.84, "charge": -0.21, "angle_from_the_leaving_atom": 113}], "other_imaginary_modes_counted_as_real_per_cm": ["39i"]}, {"point": "intermediate 2", "what": "an adduct", "molecules": "Si₂H₁₃N₃OF⁺ + 3 H₂O", "free_energy_at_25_C_kJ_per_mol": {"ωB97M-V": -103.4, "PBE0-D3(BJ)": -96.6, "r²SCAN-D4": -102.7, "LC-ωPBE-D3(BJ)": -105.7, "ωB97M-V in C-PCM": -107.4}, "energy_without_thermal_terms_by_ωB97M-V_kJ_per_mol": -187.1, "centre": "Si2", "centre's_charge": 1.54, "centre's_neighbours": [{"atoms": "Si2–N4", "group": "NH(Si), which leaves", "length_ang": 1.815, "bond_order": 0.64, "charge": -1.17, "hydrogen_bonds_accepted": 1}, {"atoms": "Si2–N1", "group": "NH₃", "length_ang": 1.963, "bond_order": 0.46, "charge": -0.75, "hydrogen_bonds_accepted": 0, "angle_from_the_leaving_atom": 93}, {"atoms": "Si2–N3", "group": "NH₃", "length_ang": 1.967, "bond_order": 0.46, "charge": -0.75, "hydrogen_bonds_accepted": 0, "angle_from_the_leaving_atom": 92}, {"atoms": "Si2–F6", "group": "F", "length_ang": 1.719, "bond_order": 0.48, "charge": -0.65, "hydrogen_bonds_accepted": 0, "angle_from_the_leaving_atom": 174}, {"atoms": "Si2–O9", "group": "OH₂", "length_ang": 1.867, "bond_order": 0.42, "charge": -0.71, "hydrogen_bonds_accepted": 0, "angle_from_the_leaving_atom": 89}, {"atoms": "Si2–H13", "group": "H", "length_ang": 1.504, "bond_order": 0.78, "charge": -0.27, "angle_from_the_leaving_atom": 94}], "imaginary_modes_counted_as_real_per_cm": ["10i"]}, {"point": "saddle 3", "what": "Between the two ends of its descents, H20 moves from O10 to N4, H21 moves from O9 to O7 and H23 moves from O7 to O10.", "unstable_mode_per_cm": "323i", "that_mode_mostly_changes": ["O10–H23", "O7–H23"], "free_energy_at_25_C_kJ_per_mol": {"ωB97M-V": -81.3, "PBE0-D3(BJ)": -81.5, "r²SCAN-D4": -89.7, "LC-ωPBE-D3(BJ)": -87.3, "ωB97M-V in C-PCM": -81.0}, "energy_without_thermal_terms_by_ωB97M-V_kJ_per_mol": -160.1, "centre": "Si2", "centre's_charge": 1.55, "centre's_neighbours": [{"atoms": "Si2–N4", "group": "NH(Si), which leaves", "length_ang": 1.836, "bond_order": 0.61, "charge": -1.16, "hydrogen_bonds_accepted": 1}, {"atoms": "Si2–N1", "group": "NH₃", "length_ang": 1.981, "bond_order": 0.44, "charge": -0.75, "hydrogen_bonds_accepted": 0, "angle_from_the_leaving_atom": 93}, {"atoms": "Si2–N3", "group": "NH₃", "length_ang": 1.982, "bond_order": 0.44, "charge": -0.75, "hydrogen_bonds_accepted": 0, "angle_from_the_leaving_atom": 92}, {"atoms": "Si2–F6", "group": "F", "length_ang": 1.739, "bond_order": 0.47, "charge": -0.66, "hydrogen_bonds_accepted": 0, "angle_from_the_leaving_atom": 177}, {"atoms": "Si2–O9", "group": "OH", "length_ang": 1.781, "bond_order": 0.53, "charge": -0.85, "hydrogen_bonds_accepted": 1, "angle_from_the_leaving_atom": 90}, {"atoms": "Si2–H13", "group": "H", "length_ang": 1.513, "bond_order": 0.76, "charge": -0.28, "angle_from_the_leaving_atom": 93}], "other_changing_bonds": [{"atoms": "N4–H20", "length_ang": 1.748, "bond_order": 0.14}, {"atoms": "O7–H21", "length_ang": 1.057, "bond_order": 0.6}, {"atoms": "O7–H23", "length_ang": 1.13, "bond_order": 0.5}, {"atoms": "O9–H21", "length_ang": 1.45, "bond_order": 0.23}, {"atoms": "O10–H23", "length_ang": 1.307, "bond_order": 0.34}]}, {"point": "intermediate 3", "what": "an adduct", "molecules": "Si₂H₁₃N₃OF⁺ + 3 H₂O", "free_energy_at_25_C_kJ_per_mol": {"ωB97M-V": -140.5, "PBE0-D3(BJ)": -133.2, "r²SCAN-D4": -136.0, "LC-ωPBE-D3(BJ)": -143.6, "ωB97M-V in C-PCM": -149.9}, "energy_without_thermal_terms_by_ωB97M-V_kJ_per_mol": -229.7, "centre": "Si2", "centre's_charge": 1.57, "centre's_neighbours": [{"atoms": "Si2–N4", "group": "NH₂(Si), which leaves", "length_ang": 1.987, "bond_order": 0.44, "charge": -0.94, "hydrogen_bonds_accepted": 0}, {"atoms": "Si2–N1", "group": "NH₃", "length_ang": 1.96, "bond_order": 0.46, "charge": -0.76, "hydrogen_bonds_accepted": 0, "angle_from_the_leaving_atom": 90}, {"atoms": "Si2–N3", "group": "NH₃", "length_ang": 1.976, "bond_order": 0.45, "charge": -0.76, "hydrogen_bonds_accepted": 0, "angle_from_the_leaving_atom": 89}, {"atoms": "Si2–F6", "group": "F", "length_ang": 1.703, "bond_order": 0.5, "charge": -0.65, "hydrogen_bonds_accepted": 0, "angle_from_the_leaving_atom": 179}, {"atoms": "Si2–O9", "group": "OH", "length_ang": 1.73, "bond_order": 0.59, "charge": -0.9, "hydrogen_bonds_accepted": 1, "angle_from_the_leaving_atom": 86}, {"atoms": "Si2–H13", "group": "H", "length_ang": 1.5, "bond_order": 0.77, "charge": -0.27, "angle_from_the_leaving_atom": 89}]}, {"point": "saddle 4", "what": "Between the two ends of its descents, Si2–N4 breaks.", "unstable_mode_per_cm": "85i", "that_mode_mostly_changes": ["Si2–N4"], "free_energy_at_25_C_kJ_per_mol": {"ωB97M-V": -122.6, "PBE0-D3(BJ)": -111.0, "r²SCAN-D4": -116.7, "LC-ωPBE-D3(BJ)": -117.5, "ωB97M-V in C-PCM": -131.1}, "energy_without_thermal_terms_by_ωB97M-V_kJ_per_mol": -204.5, "centre": "Si2", "centre's_charge": 1.61, "centre's_neighbours": [{"atoms": "Si2–N4", "group": "NH₂(Si), which leaves", "length_ang": 2.721, "bond_order": 0.13, "charge": -1.0, "hydrogen_bonds_accepted": 0}, {"atoms": "Si2–N1", "group": "NH₃", "length_ang": 1.965, "bond_order": 0.46, "charge": -0.76, "hydrogen_bonds_accepted": 0, "angle_from_the_leaving_atom": 87}, {"atoms": "Si2–N3", "group": "NH₃", "length_ang": 1.937, "bond_order": 0.47, "charge": -0.76, "hydrogen_bonds_accepted": 0, "angle_from_the_leaving_atom": 90}, {"atoms": "Si2–F6", "group": "F", "length_ang": 1.653, "bond_order": 0.56, "charge": -0.62, "hydrogen_bonds_accepted": 0, "angle_from_the_leaving_atom": 174}, {"atoms": "Si2–O8", "group": "OH", "length_ang": 1.666, "bond_order": 0.71, "charge": -0.89, "hydrogen_bonds_accepted": 1, "angle_from_the_leaving_atom": 81}, {"atoms": "Si2–H13", "group": "H", "length_ang": 1.472, "bond_order": 0.82, "charge": -0.23, "angle_from_the_leaving_atom": 70}]}, {"point": "the products' complex", "molecules": "SiH₈N₂OF⁺ + SiH₅N + 3 H₂O", "free_energy_at_25_C_kJ_per_mol": {"ωB97M-V": -144.8, "PBE0-D3(BJ)": -140.2, "r²SCAN-D4": -144.3, "LC-ωPBE-D3(BJ)": -142.5, "ωB97M-V in C-PCM": -155.9}, "energy_without_thermal_terms_by_ωB97M-V_kJ_per_mol": -217.4, "centre": "Si2", "centre's_charge": 1.65, "centre's_neighbours": [{"atoms": "Si2–N4", "group": "NH₂(Si), which leaves", "length_ang": 3.92, "bond_order": 0, "charge": -1.0, "hydrogen_bonds_accepted": 1}, {"atoms": "Si2–N1", "group": "NH₃", "length_ang": 1.937, "bond_order": 0.47, "charge": -0.77, "hydrogen_bonds_accepted": 0}, {"atoms": "Si2–N3", "group": "NH₃", "length_ang": 1.956, "bond_order": 0.47, "charge": -0.77, "hydrogen_bonds_accepted": 0}, {"atoms": "Si2–F6", "group": "F", "length_ang": 1.641, "bond_order": 0.58, "charge": -0.6, "hydrogen_bonds_accepted": 0}, {"atoms": "Si2–O8", "group": "OH", "length_ang": 1.639, "bond_order": 0.77, "charge": -0.91, "hydrogen_bonds_accepted": 1}, {"atoms": "Si2–H13", "group": "H", "length_ang": 1.475, "bond_order": 0.82, "charge": -0.23}]}], "another_path": {"mechanism": "associative: the centre takes a new group, and the bond breaks afterwards", "points": ["the reactants' complex", {"point": "saddle 5", "what": "Between the two ends of its descents, Si2–O8 forms.", "unstable_mode_per_cm": "56i", "that_mode_mostly_changes": ["Si2–O8"], "free_energy_at_25_C_kJ_per_mol": {"ωB97M-V": -8.9, "PBE0-D3(BJ)": -10.7, "r²SCAN-D4": -5.5, "LC-ωPBE-D3(BJ)": -13.0, "ωB97M-V in C-PCM": -13.0}, "energy_without_thermal_terms_by_ωB97M-V_kJ_per_mol": -77.0, "centre": "Si2", "centre's_charge": 1.54, "centre's_neighbours": [{"atoms": "Si2–N4", "group": "NH(Si), which leaves", "length_ang": 1.681, "bond_order": 0.93, "charge": -1.18, "hydrogen_bonds_accepted": 0}, {"atoms": "Si2–N1", "group": "NH₃", "length_ang": 1.8, "bond_order": 0.64, "charge": -0.82, "hydrogen_bonds_accepted": 0, "angle_from_the_leaving_atom": 114}, {"atoms": "Si2–N3", "group": "NH₃", "length_ang": 1.816, "bond_order": 0.63, "charge": -0.81, "hydrogen_bonds_accepted": 0, "angle_from_the_leaving_atom": 112}, {"atoms": "Si2–O8", "group": "OH₂", "length_ang": 3.335, "bond_order": 0, "charge": -0.82, "hydrogen_bonds_accepted": 1, "angle_from_the_leaving_atom": 92}, {"atoms": "Si2–H13", "group": "H", "length_ang": 1.461, "bond_order": 0.93, "charge": -0.12, "angle_from_the_leaving_atom": 114}]}, {"point": "intermediate 4", "what": "an adduct", "molecules": "Si₂H₁₃N₃O²⁺ + F⁻ + 3 H₂O", "free_energy_at_25_C_kJ_per_mol": {"ωB97M-V": -45.6, "PBE0-D3(BJ)": -45.3, "r²SCAN-D4": -46.6, "LC-ωPBE-D3(BJ)": -50.9, "ωB97M-V in C-PCM": -49.9}, "energy_without_thermal_terms_by_ωB97M-V_kJ_per_mol": -130.2, "centre": "Si2", "centre's_charge": 1.51, "centre's_neighbours": [{"atoms": "Si2–N4", "group": "NH(Si), which leaves", "length_ang": 1.705, "bond_order": 0.86, "charge": -1.17, "hydrogen_bonds_accepted": 0}, {"atoms": "Si2–N1", "group": "NH₃", "length_ang": 1.854, "bond_order": 0.58, "charge": -0.8, "hydrogen_bonds_accepted": 0, "angle_from_the_leaving_atom": 118}, {"atoms": "Si2–N3", "group": "NH₃", "length_ang": 1.942, "bond_order": 0.49, "charge": -0.78, "hydrogen_bonds_accepted": 0, "angle_from_the_leaving_atom": 95}, {"atoms": "Si2–O8", "group": "OH₂", "length_ang": 1.884, "bond_order": 0.43, "charge": -0.71, "hydrogen_bonds_accepted": 0, "angle_from_the_leaving_atom": 92}, {"atoms": "Si2–H13", "group": "H", "length_ang": 1.469, "bond_order": 0.86, "charge": -0.19, "angle_from_the_leaving_atom": 127}]}, {"point": "saddle 6", "what": "Between the two ends of its descents, H24 moves from O8 to O9 and H27 moves from O9 to F6.", "unstable_mode_per_cm": "717i", "that_mode_mostly_changes": ["O8–H24", "O9–H24"], "free_energy_at_25_C_kJ_per_mol": {"ωB97M-V": -42.0, "PBE0-D3(BJ)": -44.9, "r²SCAN-D4": -49.3, "LC-ωPBE-D3(BJ)": -49.3, "ωB97M-V in C-PCM": -44.4}, "energy_without_thermal_terms_by_ωB97M-V_kJ_per_mol": -117.9, "centre": "Si2", "centre's_charge": 1.52, "centre's_neighbours": [{"atoms": "Si2–N4", "group": "NH(Si), which leaves", "length_ang": 1.711, "bond_order": 0.85, "charge": -1.17, "hydrogen_bonds_accepted": 0}, {"atoms": "Si2–N1", "group": "NH₃", "length_ang": 1.866, "bond_order": 0.56, "charge": -0.79, "hydrogen_bonds_accepted": 0, "angle_from_the_leaving_atom": 115}, {"atoms": "Si2–N3", "group": "NH₃", "length_ang": 1.985, "bond_order": 0.45, "charge": -0.78, "hydrogen_bonds_accepted": 0, "angle_from_the_leaving_atom": 93}, {"atoms": "Si2–O8", "group": "OH", "length_ang": 1.804, "bond_order": 0.5, "charge": -0.81, "hydrogen_bonds_accepted": 1, "angle_from_the_leaving_atom": 95}, {"atoms": "Si2–H13", "group": "H", "length_ang": 1.477, "bond_order": 0.85, "charge": -0.2, "angle_from_the_leaving_atom": 127}], "other_changing_bonds": [{"atoms": "F6–H27", "length_ang": 1.42, "bond_order": 0.21}, {"atoms": "O8–H24", "length_ang": 1.237, "bond_order": 0.4}, {"atoms": "O9–H24", "length_ang": 1.192, "bond_order": 0.44}, {"atoms": "O9–H27", "length_ang": 1.043, "bond_order": 0.63}]}, {"point": "intermediate 5", "what": "an adduct", "molecules": "Si₂H₁₂N₃O⁺ + HF + 3 H₂O", "free_energy_at_25_C_kJ_per_mol": {"ωB97M-V": -87.7, "PBE0-D3(BJ)": -86.8, "r²SCAN-D4": -89.3, "LC-ωPBE-D3(BJ)": -90.2, "ωB97M-V in C-PCM": -91.3}, "energy_without_thermal_terms_by_ωB97M-V_kJ_per_mol": -168.2, "centre": "Si2", "centre's_charge": 1.53, "centre's_neighbours": [{"atoms": "Si2–N4", "group": "NH(Si), which leaves", "length_ang": 1.725, "bond_order": 0.8, "charge": -1.18, "hydrogen_bonds_accepted": 0}, {"atoms": "Si2–N1", "group": "NH₃", "length_ang": 1.983, "bond_order": 0.44, "charge": -0.76, "hydrogen_bonds_accepted": 0, "angle_from_the_leaving_atom": 92}, {"atoms": "Si2–N3", "group": "NH₃", "length_ang": 1.993, "bond_order": 0.44, "charge": -0.77, "hydrogen_bonds_accepted": 0, "angle_from_the_leaving_atom": 93}, {"atoms": "Si2–O8", "group": "OH", "length_ang": 1.665, "bond_order": 0.72, "charge": -0.9, "hydrogen_bonds_accepted": 1, "angle_from_the_leaving_atom": 121}, {"atoms": "Si2–H13", "group": "H", "length_ang": 1.479, "bond_order": 0.82, "charge": -0.23, "angle_from_the_leaving_atom": 121}]}, {"point": "saddle 7", "what": "Between the two ends of its descents, Si2–F6 forms, H21 moves from F6 to O7 and H28 moves from O7 to O9.", "unstable_mode_per_cm": "184i", "that_mode_mostly_changes": ["F6–H21", "O7–H21", "Si2–F6"], "free_energy_at_25_C_kJ_per_mol": {"ωB97M-V": -56.9, "PBE0-D3(BJ)": -52.1, "r²SCAN-D4": -58.9, "LC-ωPBE-D3(BJ)": -58.7, "ωB97M-V in C-PCM": -61.1}, "energy_without_thermal_terms_by_ωB97M-V_kJ_per_mol": -130.4, "centre": "Si2", "centre's_charge": 1.52, "centre's_neighbours": [{"atoms": "Si2–N4", "group": "NH(Si), which leaves", "length_ang": 1.742, "bond_order": 0.73, "charge": -1.2, "hydrogen_bonds_accepted": 0}, {"atoms": "Si2–N1", "group": "NH₃", "length_ang": 1.977, "bond_order": 0.44, "charge": -0.75, "hydrogen_bonds_accepted": 0, "angle_from_the_leaving_atom": 98}, {"atoms": "Si2–N3", "group": "NH₃", "length_ang": 1.974, "bond_order": 0.45, "charge": -0.76, "hydrogen_bonds_accepted": 0, "angle_from_the_leaving_atom": 99}, {"atoms": "Si2–F6", "group": "F", "length_ang": 2.295, "bond_order": 0.17, "charge": -0.59, "hydrogen_bonds_accepted": 1, "angle_from_the_leaving_atom": 178}, {"atoms": "Si2–O8", "group": "OH", "length_ang": 1.705, "bond_order": 0.64, "charge": -0.88, "hydrogen_bonds_accepted": 1, "angle_from_the_leaving_atom": 100}, {"atoms": "Si2–H13", "group": "H", "length_ang": 1.487, "bond_order": 0.81, "charge": -0.23, "angle_from_the_leaving_atom": 102}], "other_changing_bonds": [{"atoms": "F6–H21", "length_ang": 1.153, "bond_order": 0.4}, {"atoms": "O7–H21", "length_ang": 1.195, "bond_order": 0.43}, {"atoms": "O7–H28", "length_ang": 1.021, "bond_order": 0.66}, {"atoms": "O9–H28", "length_ang": 1.565, "bond_order": 0.17}]}, {"point": "intermediate 6", "what": "an adduct", "molecules": "Si₂H₁₂N₃OF + H₃O⁺ + 2 H₂O", "free_energy_at_25_C_kJ_per_mol": {"ωB97M-V": -86.5, "PBE0-D3(BJ)": -84.7, "r²SCAN-D4": -91.7, "LC-ωPBE-D3(BJ)": -91.1, "ωB97M-V in C-PCM": -85.2}, "energy_without_thermal_terms_by_ωB97M-V_kJ_per_mol": -172.2, "centre": "Si2", "centre's_charge": 1.55, "centre's_neighbours": [{"atoms": "Si2–N4", "group": "NH(Si), which leaves", "length_ang": 1.831, "bond_order": 0.61, "charge": -1.17, "hydrogen_bonds_accepted": 1}, {"atoms": "Si2–N1", "group": "NH₃", "length_ang": 1.981, "bond_order": 0.44, "charge": -0.75, "hydrogen_bonds_accepted": 0, "angle_from_the_leaving_atom": 93}, {"atoms": "Si2–N3", "group": "NH₃", "length_ang": 1.983, "bond_order": 0.44, "charge": -0.75, "hydrogen_bonds_accepted": 0, "angle_from_the_leaving_atom": 92}, {"atoms": "Si2–F6", "group": "F", "length_ang": 1.739, "bond_order": 0.47, "charge": -0.66, "hydrogen_bonds_accepted": 0, "angle_from_the_leaving_atom": 177}, {"atoms": "Si2–O9", "group": "OH", "length_ang": 1.784, "bond_order": 0.52, "charge": -0.84, "hydrogen_bonds_accepted": 1, "angle_from_the_leaving_atom": 90}, {"atoms": "Si2–H13", "group": "H", "length_ang": 1.513, "bond_order": 0.76, "charge": -0.28, "angle_from_the_leaving_atom": 93}]}, {"point": "saddle 8", "what": "Between the two ends of its descents, H26 moves from O7 to O9.", "unstable_mode_per_cm": "490i", "that_mode_mostly_changes": ["O9–H26", "O7–H26"], "free_energy_at_25_C_kJ_per_mol": {"ωB97M-V": -93.2, "PBE0-D3(BJ)": -91.6, "r²SCAN-D4": -98.8, "LC-ωPBE-D3(BJ)": -98.7, "ωB97M-V in C-PCM": -94.0}, "energy_without_thermal_terms_by_ωB97M-V_kJ_per_mol": -172.3, "note": "By ωB97M-V, with the thermal terms, it lies under a neighbouring minimum, and so is no barrier from that side.", "centre": "Si2", "centre's_charge": 1.55, "centre's_neighbours": [{"atoms": "Si2–N4", "group": "NH(Si), which leaves", "length_ang": 1.824, "bond_order": 0.62, "charge": -1.17, "hydrogen_bonds_accepted": 1}, {"atoms": "Si2–N1", "group": "NH₃", "length_ang": 1.974, "bond_order": 0.45, "charge": -0.75, "hydrogen_bonds_accepted": 0, "angle_from_the_leaving_atom": 93}, {"atoms": "Si2–N3", "group": "NH₃", "length_ang": 1.975, "bond_order": 0.45, "charge": -0.75, "hydrogen_bonds_accepted": 0, "angle_from_the_leaving_atom": 92}, {"atoms": "Si2–F6", "group": "F", "length_ang": 1.731, "bond_order": 0.47, "charge": -0.66, "hydrogen_bonds_accepted": 0, "angle_from_the_leaving_atom": 176}, {"atoms": "Si2–O9", "group": "OH", "length_ang": 1.818, "bond_order": 0.48, "charge": -0.79, "hydrogen_bonds_accepted": 1, "angle_from_the_leaving_atom": 89}, {"atoms": "Si2–H13", "group": "H", "length_ang": 1.509, "bond_order": 0.77, "charge": -0.28, "angle_from_the_leaving_atom": 93}], "other_changing_bonds": [{"atoms": "O7–H26", "length_ang": 1.183, "bond_order": 0.45}, {"atoms": "O9–H26", "length_ang": 1.236, "bond_order": 0.39}]}, "intermediate 2", "saddle 3", "intermediate 3", "saddle 4", "the products' complex"]}, "a_third_path": {"mechanism": "associative: the centre takes a new group, and the bond breaks afterwards", "points": ["the reactants' complex", "saddle 5", "intermediate 4", "saddle 6", "intermediate 5", "saddle 7", "intermediate 6", {"point": "saddle 9", "what": "Between the two ends of its descents, H20 moves from O10 to N4 and H23 moves from O7 to O10.", "unstable_mode_per_cm": "727i", "that_mode_mostly_changes": ["O7–H23", "O10–H23"], "free_energy_at_25_C_kJ_per_mol": {"ωB97M-V": -79.9, "PBE0-D3(BJ)": -82.0, "r²SCAN-D4": -90.9, "LC-ωPBE-D3(BJ)": -86.1, "ωB97M-V in C-PCM": -81.5}, "energy_without_thermal_terms_by_ωB97M-V_kJ_per_mol": -161.0, "centre": "Si2", "centre's_charge": 1.55, "centre's_neighbours": [{"atoms": "Si2–N4", "group": "NH(Si), which leaves", "length_ang": 1.865, "bond_order": 0.57, "charge": -1.13, "hydrogen_bonds_accepted": 1}, {"atoms": "Si2–N1", "group": "NH₃", "length_ang": 1.978, "bond_order": 0.44, "charge": -0.75, "hydrogen_bonds_accepted": 0, "angle_from_the_leaving_atom": 93}, {"atoms": "Si2–N3", "group": "NH₃", "length_ang": 1.987, "bond_order": 0.44, "charge": -0.75, "hydrogen_bonds_accepted": 0, "angle_from_the_leaving_atom": 92}, {"atoms": "Si2–F6", "group": "F", "length_ang": 1.737, "bond_order": 0.47, "charge": -0.66, "hydrogen_bonds_accepted": 0, "angle_from_the_leaving_atom": 178}, {"atoms": "Si2–O9", "group": "OH", "length_ang": 1.761, "bond_order": 0.56, "charge": -0.88, "hydrogen_bonds_accepted": 1, "angle_from_the_leaving_atom": 89}, {"atoms": "Si2–H13", "group": "H", "length_ang": 1.513, "bond_order": 0.75, "charge": -0.28, "angle_from_the_leaving_atom": 92}], "other_changing_bonds": [{"atoms": "N4–H20", "length_ang": 1.533, "bond_order": 0.25}, {"atoms": "O7–H23", "length_ang": 1.243, "bond_order": 0.39}, {"atoms": "O10–H20", "length_ang": 1.075, "bond_order": 0.59}, {"atoms": "O10–H23", "length_ang": 1.18, "bond_order": 0.45}]}, "intermediate 3", "saddle 4", "the products' complex"]}, "net_reaction": {"about": "That bond's reaction with the neutral reagent, between separate molecules in the continuum with no explicit water, each at 1 mol/L but for water, which is pure. Against eight measured equilibria, ωB97M-V's net reactions are 28 kJ/mol (109%) too favourable for the four in which HF replaces a borate's OH, and 6 (47%) off on average for the rest. Against the NBS tables (Wagman et al., J. Phys. Chem. Ref. Data 11, Suppl. 2, 1982), ωB97M-V in SMD hydrates a lone HF 14 kJ/mol (43%) too weakly, and a water 4 kJ/mol (16%) too strongly, which by itself makes the side with HF too high.", "smiles": "F + N[SiH](N)N[SiH3] >> N[SiH3] + N[SiH](N)F", "free_energy_at_25_C_kJ_per_mol": {"ωB97M-V": -83.6, "PBE0-D3(BJ)": -78.4, "r²SCAN-D4": -86.9, "LC-ωPBE-D3(BJ)": -79.2, "CCSD(T)": -81.4, "ωB97M-V in C-PCM": -84.4}, "energy_without_thermal_terms_by_ωB97M-V_kJ_per_mol": -76.7}, "other_saddles_or_held_points": {"about": "These are the structures' own B3LYP-D4 energies, with no thermal terms, above the reactants' complex. None is on the paths above.", "list": [{"between": ["intermediate 1", "an adduct"], "is_a_saddle": true, "energy_kJ_per_mol": -20.5, "changing_bonds_ang": ["N–H 1.56", "O–H 1.06", "O–H 1.16", "O–H 1.27"]}, {"between": ["intermediate 3", "an adduct"], "is_a_saddle": true, "energy_kJ_per_mol": -15.6, "changing_bonds_ang": ["Si–F 2.67"]}, {"between": ["the reactants' complex", "an adduct"], "is_a_saddle": true, "energy_kJ_per_mol": 19.9, "changing_bonds_ang": ["Si–F 2.52", "F–H 1.06", "O–H 1.32"]}]}, "starts_in_the_search": 9084, "series": ["Si–NHSiH₃, with NH₂ or H on the centre, in which what changes is the number of H groups on the centre", "SiH(NH₂)₂–NHSiH₃ with each etchant"], "structures_ang": {"the separate cluster": ["N -0.659 -1.493 -0.637", "Si -0.789 0.217 -0.692", "N -2.111 0.606 0.335", "N 0.803 0.772 -0.296", "Si 1.946 0.053 0.782", "H -1.496 -2.073 -0.642", "H 0.117 -1.971 -1.088", "H -1.130 0.868 -1.985", "H -2.544 1.525 0.260", "H -2.123 0.285 1.303", "H 1.072 1.676 -0.686", "H 3.010 1.050 1.065", "H 1.311 -0.352 2.064", "H 2.592 -1.163 0.217"], "the reactants' complex": ["N 0.243 0.513 -1.339", "Si 1.605 -0.629 -0.874", "N 0.736 -1.976 -0.262", "N 2.573 0.070 0.327", "Si 4.156 0.788 0.212", "F -1.908 -1.042 -2.231", "O -3.175 -0.867 -0.227", "O -3.469 1.800 0.073", "O -1.200 -1.140 1.628", "O -0.921 1.513 1.060", "H 0.558 1.268 -1.962", "H -0.170 0.970 -0.490", "H 2.375 -0.787 -2.118", "H 0.065 -2.425 -0.891", "H 1.297 -2.701 0.190", "H 2.148 0.108 1.259", "H 5.097 0.132 1.154", "H 4.620 0.601 -1.181", "H 4.113 2.236 0.534", "H -0.541 0.018 -1.816", "H -2.538 -1.053 0.510", "H -2.489 -0.975 -1.340", "H -3.399 0.098 -0.123", "H -4.107 2.085 0.745", "H -2.585 1.872 0.505", "H -0.466 -1.505 1.067", "H -1.223 -1.671 2.439", "H -0.987 0.626 1.490", "H -0.409 2.073 1.663"], "saddle 1": ["N 1.819 0.387 -0.657", "Si 0.925 -1.086 -0.668", "N 0.394 -0.997 -2.470", "N -0.612 -1.124 0.071", "Si -1.182 -2.083 1.397", "F 1.719 -1.241 1.546", "O -1.632 1.071 -2.578", "O -0.878 1.856 1.996", "O -0.192 2.412 -0.552", "O 1.231 0.612 2.918", "H 2.418 0.564 0.147", "H 2.321 0.637 -1.510", "H 1.618 -2.379 -0.666", "H -0.310 -0.243 -2.623", "H 1.167 -0.829 -3.125", "H -1.303 -0.480 -0.322", "H -1.064 -1.419 2.720", "H -0.430 -3.359 1.440", "H -2.623 -2.365 1.169", "H -2.507 0.715 -2.356", "H -1.765 1.562 -3.404", "H -1.041 2.695 2.454", "H -0.808 2.055 -1.227", "H 1.026 0.318 3.821", "H -0.692 2.102 1.048", "H 0.566 1.776 -0.584", "H -0.053 -1.873 -2.768", "H 1.480 -0.385 2.201", "H 0.407 1.098 2.581"], "intermediate 1": ["N 0.701 -1.012 -1.219", "Si 1.306 0.855 -0.925", "N -0.484 1.316 -0.728", "N 2.163 0.365 0.481", "Si 3.015 1.393 1.591", "F 1.730 2.495 -0.685", "O -2.335 -0.116 -2.343", "O -2.753 -2.326 -0.791", "O -1.123 0.741 2.042", "O -0.862 -1.838 1.127", "H 0.081 -1.096 -2.032", "H 0.202 -1.429 -0.413", "H 1.780 0.865 -2.322", "H -0.787 1.143 0.254", "H -0.628 2.317 -0.897", "H 2.144 -0.618 0.748", "H 2.128 2.386 2.251", "H 3.576 0.504 2.641", "H 4.133 2.131 0.954", "H 1.509 -1.613 -1.416", "H -2.136 -2.189 -0.032", "H -1.991 -0.424 -3.195", "H -1.152 0.798 -1.346", "H -3.639 -2.355 -0.399", "H -2.520 -0.939 -1.824", "H -1.976 1.004 2.423", "H -0.453 1.087 2.654", "H -0.962 -0.965 1.575", "H -0.668 -2.480 1.825"], "saddle 2": ["N 1.819 0.513 -0.177", "Si 0.530 -0.602 0.768", "N -0.907 -1.880 1.134", "N 0.735 0.024 2.361", "Si -0.236 1.189 3.187", "F -0.652 0.322 0.075", "O 0.603 3.066 -1.031", "O 0.348 -1.336 -2.121", "O -1.912 -2.901 -1.467", "O -0.342 1.250 -2.964", "H 2.722 0.528 0.307", "H 1.992 0.129 -1.112", "H 1.408 -1.760 0.497", "H -1.714 -1.461 1.608", "H -1.270 -2.316 0.269", "H 1.639 -0.173 2.796", "H -0.086 2.574 2.660", "H -1.671 0.827 3.059", "H 0.152 1.197 4.619", "H 1.511 1.490 -0.313", "H 0.009 1.520 -3.826", "H 1.103 3.832 -1.353", "H -0.571 -2.640 1.735", "H -0.471 -1.859 -2.006", "H -0.107 3.442 -0.487", "H -1.893 -3.842 -1.702", "H -2.792 -2.594 -1.738", "H -0.003 1.920 -2.329", "H 0.056 -0.457 -2.450"], "intermediate 2": ["N -1.626 0.679 0.868", "Si -0.478 0.600 -0.723", "N 0.527 0.384 -2.399", "N 1.038 0.820 0.249", "Si 1.775 2.386 0.327", "F -1.890 0.207 -1.621", "O 0.399 -2.348 1.740", "O -2.288 -2.701 -1.446", "O -0.308 -1.246 -0.501", "O 0.751 0.041 2.962", "H -1.575 -0.151 1.467", "H -2.609 0.793 0.604", "H -0.673 2.073 -0.961", "H 0.985 1.259 -2.675", "H 1.264 -0.325 -2.335", "H 1.723 0.066 0.150", "H 2.073 2.990 -1.003", "H 3.059 2.270 1.068", "H 0.887 3.329 1.053", "H 0.863 0.410 2.044", "H 1.231 -2.842 1.676", "H -2.794 -2.051 -1.961", "H 0.595 -1.568 2.321", "H -2.030 -3.382 -2.088", "H -1.384 1.479 1.460", "H 0.010 -1.663 0.370", "H -1.045 -1.821 -0.871", "H 1.598 0.200 3.405", "H -0.079 0.113 -3.180"], "saddle 3": ["N -2.191 0.356 0.172", "Si -0.972 0.203 -1.382", "N 0.105 0.044 -3.038", "N 0.505 0.623 -0.375", "Si 1.063 2.262 -0.348", "F -2.354 -0.269 -2.325", "O -0.347 -2.432 1.257", "O 2.778 -0.300 3.261", "O -0.694 -1.524 -1.050", "O 0.275 -0.287 2.207", "H -2.166 -0.448 0.805", "H -3.160 0.453 -0.145", "H -1.256 1.655 -1.697", "H 0.461 0.953 -3.350", "H 0.917 -0.572 -2.929", "H 1.268 -0.050 -0.485", "H 1.327 2.848 -1.694", "H 2.332 2.328 0.424", "H 0.058 3.126 0.322", "H 0.362 0.167 1.306", "H -0.517 -2.100 0.268", "H 2.795 -0.096 4.210", "H -0.057 -1.483 1.799", "H 3.207 -1.168 3.190", "H -1.982 1.183 0.739", "H -1.195 -2.748 1.612", "H -1.299 -2.094 -1.546", "H 1.185 -0.300 2.604", "H -0.451 -0.332 -3.812"], "intermediate 3": ["N -2.063 0.695 0.624", "Si -1.131 0.288 -1.052", "N -0.164 -0.093 -2.732", "N 0.587 0.837 -0.218", "Si 1.004 2.572 -0.444", "F -2.593 -0.212 -1.767", "O 1.555 -2.018 2.760", "O 1.618 -2.417 0.064", "O -0.774 -1.305 -0.480", "O 0.116 0.286 2.583", "H -1.484 0.536 1.464", "H -2.890 0.098 0.719", "H -1.320 1.705 -1.506", "H 0.079 0.752 -3.259", "H 0.699 -0.633 -2.611", "H 1.349 0.234 -0.550", "H 2.308 2.814 0.211", "H -0.061 3.363 0.203", "H 1.092 2.834 -1.894", "H 0.535 0.630 0.803", "H 1.600 -2.256 1.798", "H 0.727 -2.058 -0.189", "H 0.627 -0.552 2.731", "H 1.628 -3.333 -0.253", "H -2.396 1.663 0.663", "H 1.083 -2.752 3.182", "H -1.450 -1.959 -0.704", "H 0.483 0.933 3.203", "H -0.764 -0.652 -3.348"], "saddle 4": ["N -0.120 -2.077 -1.536", "Si -0.774 -0.228 -1.416", "N -1.483 1.562 -1.199", "N -1.091 -0.688 1.248", "Si 0.296 -1.202 2.169", "F -0.716 -0.069 -3.060", "O -1.383 2.370 1.655", "O 0.692 0.339 -0.864", "O 2.756 -1.439 -0.973", "O 1.209 2.477 0.770", "H -0.346 -2.610 -0.691", "H -0.585 -2.560 -2.312", "H -2.116 -0.773 -1.149", "H -1.598 1.836 -0.206", "H -0.885 2.279 -1.625", "H -1.877 -1.341 1.235", "H 1.263 -0.084 2.221", "H 0.902 -2.368 1.480", "H -0.021 -1.615 3.564", "H 0.895 -2.174 -1.677", "H -0.426 2.519 1.457", "H -1.747 3.245 1.858", "H -2.405 1.644 -1.638", "H 1.469 -0.268 -0.861", "H -1.451 0.234 1.510", "H 3.100 -1.741 -0.117", "H 3.534 -1.138 -1.467", "H 1.832 2.171 1.446", "H 1.075 1.697 0.179"], "the products' complex": ["N -1.223 2.044 1.806", "Si -0.385 1.630 0.109", "N 0.487 1.373 -1.623", "N 1.578 -1.705 -0.515", "Si 0.683 -2.781 -1.561", "F 0.660 2.867 0.371", "O 3.318 0.568 -1.568", "O 0.006 0.138 0.662", "O -1.671 -1.708 1.849", "O -3.541 0.280 2.175", "H -0.595 1.909 2.607", "H -2.062 1.455 1.976", "H -1.649 1.931 -0.590", "H 0.023 0.643 -2.176", "H 1.493 1.126 -1.580", "H 1.996 -2.151 0.306", "H 1.504 -3.853 -2.184", "H 0.089 -1.950 -2.636", "H -0.387 -3.411 -0.751", "H 0.600 -0.517 0.160", "H 3.874 0.990 -0.894", "H 0.424 2.231 -2.182", "H -1.538 3.020 1.844", "H -1.866 -2.360 1.158", "H 3.796 0.705 -2.401", "H -2.974 -0.526 2.104", "H -1.049 -1.071 1.426", "H 2.306 -1.139 -0.968", "H -3.899 0.259 3.075"], "saddle 5": ["N 0.651 -0.716 0.026", "Si -0.230 0.816 0.371", "N -1.797 0.411 -0.453", "N -0.454 1.123 2.008", "Si -1.267 0.245 3.288", "F 1.182 -0.643 -2.496", "O -1.166 0.239 -3.136", "O 3.079 0.655 0.759", "O 3.080 1.079 -1.962", "O -1.755 -2.330 0.329", "H 0.104 -1.556 0.286", "H 0.884 -0.782 -1.032", "H 0.403 1.913 -0.358", "H -2.131 -0.535 -0.167", "H -2.548 1.088 -0.264", "H 0.029 1.971 2.323", "H -2.127 1.178 4.052", "H -0.290 -0.380 4.211", "H -2.084 -0.802 2.637", "H 1.555 -0.706 0.526", "H -2.137 -2.656 1.160", "H -0.248 -0.136 -3.011", "H -1.664 0.364 -1.509", "H 3.163 0.876 -0.202", "H -1.665 -0.446 -3.606", "H 3.890 0.822 -2.428", "H 2.391 0.419 -2.245", "H -1.945 -3.019 -0.326", "H 3.095 1.507 1.219"], "intermediate 4": ["N 0.066 -1.045 -0.959", "Si -0.651 0.112 0.301", "N -2.424 -0.273 -0.392", "N -0.955 -0.509 1.860", "Si -0.087 -0.308 3.358", "F 0.645 0.674 -2.861", "O -1.970 0.746 -3.086", "O 1.116 0.580 0.761", "O 2.009 2.022 -1.155", "O 2.607 -1.573 0.710", "H -0.568 -1.777 -1.297", "H 0.361 -0.461 -1.805", "H -0.814 1.504 -0.141", "H -3.133 0.275 0.109", "H -2.458 0.038 -1.386", "H -1.845 -0.994 1.977", "H 0.136 1.122 3.683", "H 1.232 -0.987 3.338", "H -0.930 -0.923 4.411", "H 0.912 -1.521 -0.612", "H 3.509 -1.470 0.365", "H -2.277 1.660 -3.185", "H -2.732 -1.252 -0.357", "H 1.519 1.237 0.074", "H -0.977 0.804 -3.073", "H 1.494 1.588 -1.903", "H 1.730 2.950 -1.140", "H 2.704 -2.050 1.551", "H 1.781 -0.171 0.854"], "saddle 6": ["N -0.038 -1.571 -0.666", "Si -0.519 -0.010 0.236", "N -2.389 -0.384 -0.314", "N -0.867 -0.212 1.899", "Si 0.226 -0.476 3.227", "F 0.804 -0.582 -3.021", "O -1.814 -0.095 -3.208", "O 1.243 0.280 0.486", "O 2.561 0.292 -1.553", "O 1.797 2.697 1.497", "H -0.775 -2.280 -0.739", "H 0.273 -1.340 -1.649", "H -0.658 1.225 -0.562", "H -3.014 0.359 0.016", "H -2.426 -0.360 -1.351", "H -1.847 -0.340 2.151", "H 1.060 0.714 3.525", "H 1.138 -1.622 2.984", "H -0.618 -0.775 4.410", "H 0.764 -2.025 -0.210", "H 1.204 3.383 1.151", "H -0.838 -0.254 -3.245", "H -2.800 -1.272 -0.004", "H 1.951 0.298 -0.529", "H -2.194 -0.720 -3.843", "H 2.809 1.206 -1.771", "H 1.875 -0.027 -2.270", "H 1.661 2.716 2.458", "H 1.432 1.172 0.896"], "intermediate 5": ["N -1.766 -1.963 -0.374", "Si -0.900 -0.187 -0.541", "N -0.039 1.610 -0.521", "N -1.437 -0.016 -2.171", "Si -1.279 1.211 -3.389", "F 1.592 1.849 1.976", "O 0.791 0.265 3.569", "O 0.538 -0.946 -0.183", "O 2.880 0.406 0.000", "O 0.759 -2.068 2.313", "H -2.782 -1.919 -0.503", "H -1.410 -2.664 -1.034", "H -1.733 0.276 0.591", "H 0.400 1.762 0.401", "H -0.719 2.370 -0.631", "H -1.959 -0.818 -2.528", "H -2.005 0.740 -4.590", "H 0.143 1.468 -3.740", "H -1.851 2.508 -2.940", "H -1.610 -2.348 0.564", "H 1.253 1.155 2.688", "H 2.646 0.949 0.780", "H 0.708 1.771 -1.206", "H 1.396 -0.448 -0.179", "H 1.387 0.202 4.333", "H 3.598 -0.173 0.298", "H -0.040 -2.587 2.492", "H 0.775 -0.648 3.148", "H 0.663 -1.759 1.379"], "saddle 7": ["N -1.322 -0.678 0.365", "Si -0.288 0.444 -0.892", "N 0.650 1.958 -1.744", "N -0.179 -0.706 -2.196", "Si -1.322 -0.945 -3.457", "F -0.472 1.991 0.793", "O 0.279 1.573 2.977", "O 1.138 0.050 -0.044", "O 0.116 -0.964 3.450", "O 1.517 -2.174 1.468", "H -2.260 -0.863 -0.003", "H -0.885 -1.589 0.536", "H -1.561 1.145 -1.210", "H 0.681 2.775 -1.126", "H 0.165 2.253 -2.598", "H 0.669 -1.269 -2.244", "H -2.684 -1.220 -2.923", "H -0.889 -2.101 -4.283", "H -1.460 0.240 -4.352", "H -1.445 -0.233 1.279", "H -0.091 1.785 1.861", "H 0.668 -1.467 2.794", "H 1.616 1.739 -2.008", "H 1.526 0.750 0.499", "H 1.206 1.851 3.066", "H 0.452 -1.214 4.325", "H 1.461 -1.400 0.852", "H 0.250 0.571 3.175", "H 2.463 -2.302 1.637"], "intermediate 6": ["N -1.655 -0.084 0.461", "Si -0.639 0.468 -1.147", "N 0.237 0.966 -2.854", "N 0.660 1.292 -0.153", "Si 0.564 3.000 0.103", "F -1.828 -0.379 -2.091", "O 1.163 -2.076 0.969", "O -0.701 -3.743 1.739", "O 0.314 -1.040 -1.122", "O 1.004 0.093 2.334", "H -1.259 -0.888 0.957", "H -2.614 -0.337 0.206", "H -1.486 1.720 -1.205", "H 0.177 1.973 -3.032", "H 1.231 0.720 -2.877", "H 1.606 0.977 -0.383", "H 0.451 3.808 -1.145", "H 1.788 3.452 0.817", "H -0.617 3.321 0.945", "H 0.859 0.618 1.488", "H 1.164 -1.287 1.621", "H -0.363 -4.624 1.970", "H 0.462 -2.731 1.290", "H -1.160 -3.436 2.537", "H -1.722 0.677 1.143", "H 0.811 -1.655 0.050", "H -0.076 -1.732 -1.675", "H 1.833 0.426 2.709", "H -0.203 0.501 -3.654"], "saddle 8": ["N -1.668 -0.043 0.473", "Si -0.658 0.493 -1.136", "N 0.240 0.927 -2.841", "N 0.652 1.297 -0.155", "Si 0.590 3.009 0.089", "F -1.830 -0.380 -2.064", "O 1.167 -2.046 0.938", "O -0.654 -3.838 1.692", "O 0.293 -1.055 -1.087", "O 0.963 0.141 2.386", "H -1.259 -0.830 0.988", "H -2.622 -0.317 0.224", "H -1.491 1.748 -1.221", "H 0.232 1.936 -3.022", "H 1.220 0.631 -2.863", "H 1.594 0.960 -0.367", "H 0.501 3.809 -1.167", "H 1.820 3.438 0.806", "H -0.590 3.360 0.919", "H 0.831 0.647 1.533", "H 1.156 -1.295 1.608", "H -0.272 -4.690 1.956", "H 0.502 -2.724 1.254", "H -1.170 -3.551 2.464", "H -1.746 0.731 1.139", "H 0.746 -1.567 -0.057", "H -0.107 -1.761 -1.617", "H 1.784 0.487 2.767", "H -0.223 0.483 -3.640"], "saddle 9": ["N -1.534 0.463 0.366", "Si -0.312 0.416 -1.189", "N 0.768 0.415 -2.857", "N 1.188 0.812 -0.154", "Si 1.652 2.490 -0.049", "F -1.692 -0.008 -2.155", "O 0.197 -2.322 1.411", "O -2.452 -2.132 1.913", "O 0.026 -1.300 -0.978", "O 1.050 -0.220 2.233", "H -1.762 -0.452 0.776", "H -2.422 0.880 0.076", "H -0.612 1.884 -1.400", "H 1.078 1.355 -3.121", "H 1.606 -0.171 -2.794", "H 1.983 0.222 -0.421", "H 1.848 3.142 -1.372", "H 2.933 2.586 0.700", "H 0.610 3.239 0.693", "H 1.118 0.266 1.277", "H 0.151 -2.016 0.444", "H -2.735 -1.987 2.830", "H 0.658 -1.290 1.929", "H -3.009 -2.857 1.590", "H -1.180 1.045 1.130", "H -0.756 -2.370 1.686", "H -0.569 -1.853 -1.504", "H 1.952 -0.295 2.584", "H 0.218 0.059 -3.644"]}, "run_times": ["search by a learned potential (OrbMol-v2) plus a model of solvation (29 atoms): 967 s on 32 vCPUs (AMD EPYC).", "convergence of saddles, with the descents to their ends, by B3LYP-D4 in C-PCM water, in PySCF, 13 runs (29 atoms): 255 to 938 s each on 8 vCPUs (AMD EPYC, Intel Xeon).", "relaxation of the lowest candidates by B3LYP-D4 in C-PCM water, in PySCF, 9 runs (29 atoms): 46 to 579 s each on 8 vCPUs (AMD EPYC, Intel Xeon).", "vibrations by B3LYP-D4 in C-PCM water, in PySCF, 17 runs (29 atoms): 766 to 1,190 s each on 16 vCPUs (AMD EPYC, Intel Xeon).", "def2-TZVPD single points in PySCF, in four functionals in SMD water, and in ωB97M-V also in C-PCM and a vacuum, 25 runs (2 to 29 atoms): 11 to 1,013 s each on 4 vCPUs (AMD EPYC, Intel Xeon).", "search by a learned potential (OrbMol-v2) plus a model of solvation, 2 runs (14 to 15 atoms): 139 to 392 s each on 16 vCPUs (AMD EPYC).", "relaxation of the lowest candidates by B3LYP-D4 in C-PCM water, in PySCF, 5 runs (2 to 15 atoms): 12 to 165 s each on 4 vCPUs (AMD EPYC, Intel Xeon).", "vibrations by B3LYP-D4 in C-PCM water, in PySCF, 5 runs (2 to 15 atoms): 7 to 311 s each on 4 vCPUs (AMD EPYC).", "search by a learned potential (OrbMol-v2) plus a model of solvation, 3 runs (2 to 9 atoms): 11 to 38 s each on 4 vCPUs (AMD EPYC)."]}